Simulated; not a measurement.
{"formula": "Ca5Ge3O11", "space_group": "P-1", "property": "core-level binding energy in X-ray photoemission", "of": {"line": "Ge 3d5/2"}, "method": {"name": "HSE06 without the valence electrons' spin–orbit coupling, with a core electron taken out of one atom in a supercell of 76 atoms, and the valence electrons relaxed (ΔSCF)", "program": "dft", "known_error": "In our tests without moments, this calculation in HSE06 put 15 measured lines of elements past Ti too low by 0.4 to 2.8 eV, so only differences between one element's crystals should be set against measurements."}, "notes": ["The hole leaves the supercell charged. The DFT code adds 0.63 eV for its periodic images, with the electrons' permittivity of 3.1 to 3.2 that it gives in r²SCAN.", "Counted from the valence band's top, an energy tells as much of that top as of the atom's charge, and a spectrum that is counted from the Fermi level would lie higher.", "The sites of Ge are numbered as the structure lists them, and a value without a site is the mean over its atoms.", "The energies are the calculation's own, with no measured line to set their scale. In the supercell, the DFT code's search for a lower state of the electrons was off. Satellites, vibrations and surfaces are left out.", "The remaining notes are on the crystal's structure and ground state.", "The gap in r²SCAN is typically 20 to 30% too narrow, by our tests."], "values": {"binding_energy_from_the_valence_band_top_eV": 28.25, "binding_energy_from_the_valence_band_top_by_site_eV": {"Ge1": 28.56, "Ge2": 27.77, "Ge3": 28.41}, "counted_from": "the valence band's top"}, "structure": {"cell": {"a": 6.96, "b": 6.981, "c": 11.019, "alpha": 85.45, "beta": 84.47, "gamma": 77.53}, "sites": [["Ca", "2i", 0.0032, 0.0325, 0.2431], ["Ca", "2i", 0.0747, 0.4506, 0.7536], ["Ca", "2i", 0.2887, 0.7009, 0.0044], ["Ca", "2i", 0.318, 0.6743, 0.4931], ["Ca", "2i", 0.4596, 0.0947, 0.7681], ["Ge", "2i", 0.1939, 0.1828, 0.4636], ["Ge", "2i", 0.2059, 0.2142, 0.0159], ["Ge", "2i", 0.4542, 0.4263, 0.2675], ["O", "2i", 0.0107, 0.6859, 0.8946], ["O", "2i", 0.0251, 0.7118, 0.6051], ["O", "2i", 0.1319, 0.1533, 0.8766], ["O", "2i", 0.1645, 0.1579, 0.621], ["O", "2i", 0.248, 0.5779, 0.2117], ["O", "2i", 0.2834, 0.9664, 0.3873], ["O", "2i", 0.2924, 0.9941, 0.1025], ["O", "2i", 0.3658, 0.3414, 0.4237], ["O", "2i", 0.3742, 0.3612, 0.9633], ["O", "2i", 0.3991, 0.7788, 0.7956], ["O", "2i", 0.4085, 0.4274, 0.6696]], "relaxed_in": "r²SCAN", "starting_structure": "a measured one from the Crystallography Open Database"}, "ground_state": {"method": "r²SCAN", "program": "dft", "energy_above_hull_meV_per_atom": 10, "magnetic_order": "none"}, "notes_on_the_results": {"notes": ["The same calculation in plain r²SCAN gives a mean of 29.84 eV. Part of that difference is the core's own, and alike in all of the element's crystals."]}, "run_times": {"this_property": ["HSE06 single point (38 atoms, 8 k-points): 20 s on 16 vCPUs (AMD EPYC).", "r²SCAN DFPT permittivity and Born charges with their ground state (38 atoms, 18 k-points, further k-points of its own for the field's response): 39 s on 16 vCPUs (AMD EPYC).", "pydefect, image-charge correction: 2 s on 4 vCPUs (Intel Xeon).", "HSE06 ΔSCF core-level binding energy from a ground state and a spin-polarised core-hole run, 3 runs (76 atoms, 4 k-points): 16 to 18 min each on 32 vCPUs (AMD EPYC), summing to 53 min.", "r²SCAN single point (38 atoms, 8 k-points): 9 s on 4 vCPUs (AMD EPYC).", "r²SCAN ΔSCF core-level binding energy from a ground state and a spin-polarised core-hole run, 3 runs (76 atoms, 4 k-points): 53 to 72 s each on 16 vCPUs (AMD EPYC), summing to 3.0 min.", "Together these used 29 vCPU-hours."]}}